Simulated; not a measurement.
{"formula": "Al2O3", "space_group": "R-3c", "property": "sound speeds, the Debye temperature, and rough estimates of the thermal conductivity", "method": {"name": "Christoffel's equation for sound, starting from the crystal as relaxed in PBE", "program": "dft", "run_in": "PBE", "by_quantity": ["Debye temperature, longitudinal speed of sound, transverse speed of sound: PBE, from the elastic constants"], "in_general": "The elastic constants, from strained cells in the ground state's own method, give the speeds and the Debye temperature. Cahill's model gives the conductivity of a glass, and Slack's formula a rough one for the crystal, with no scattering calculated and the anharmonicity guessed from Poisson's ratio. In our test on 51 measured crystals, with r²SCAN's elastic constants, Slack's was typically off by a factor of 2.6, either way. The ground state's own program gives the stresses. Our own scripts fit the elastic constants to them, and apply the published formulas."}, "values": {"longitudinal_sound_speed_of_a_polycrystal_in_km/s": 10.48, "shear_sound_speed_of_a_polycrystal_in_km/s": 6.14, "Debye_mean_of_the_sound_speeds_in_km/s": 6.78, "highest_sound_speed_in_any_direction_in_km/s": 10.87, "lowest_sound_speed_in_any_direction_in_km/s": 5.52, "acoustic_impedance_of_a_polycrystal_in_MRayl": 40.5, "Debye_temperature_from_the_elastic_constants_in_K": 980, "least_lattice_thermal_conductivity_at_300_K_by_Cahill's_model_in_W/(m_K)": 1.77, "lattice_thermal_conductivity_at_300_K_by_Slack's_formula_in_W/(m_K)": 43.6}, "structure": {"cell": {"a": 4.809, "c": 13.124}, "sites": [["Al", "12c", 0, 0, 0.1479], ["O", "18e", 0.3061, 0, 0.25]], "relaxed_in": "PBE", "starting_structure": "a measured one from the Crystallography Open Database"}, "notes_on_the_results": {"notes": ["Sound, from the elastic constants by the DFT code's PBE: in a polycrystal 10.48 km/s lengthwise and 6.14 in shear, from a bulk modulus of 230 GPa, a shear modulus of 145 GPa and a density of 3.86 g/cm³. Its acoustic impedance is 40.5 MRayl.", "The three waves' speeds in km/s are 10.77, 6.48 and 5.52 along a; 10.81, 5.81 and 5.81 along c. Over all directions they range from 5.52 to 10.87.", "Debye temperature: 980 K, from a mean speed of 6.78 km/s, which is over the single crystal's directions and weights the slowest waves most.", "Cahill's model gives 1.77 W/(m K) at 300 K for the conductivity that its lattice would have as a glass, which is roughly the least that it could have.", "Slack's formula gives 44 W/(m K) at 300 K, for 10 atoms in the primitive cell and a Grüneisen parameter of 1.45, which is only guessed from Poisson's ratio, 0.24. No scattering of phonons was calculated."]}, "run_times": {"this_calculation": ["PBE relaxation in a fixed cell for the elastic constants, 4 runs (10 atoms, 6×6×6 k-mesh): from 28 s (4 steps) to 34 s (5 steps) on 4 vCPUs (Intel Xeon), summing to 2.0 min."]}}